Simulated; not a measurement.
{"formula": "LiUSiO5", "space_group": "C2/c", "property": "Bader charges", "method": {"name": "r²SCAN+U (U = 1 eV on uranium), with Bader's analysis of the density", "program": "our DFT code", "known_error": "In our tests on over 100 crystals, our DFT code's and VASP's mean charges of an element differed by 0.01 e in the median, and by about 0.3 e at most, in perchlorates, where our DFT code's match a calculation with all the electrons."}, "notes": ["Sites are numbered by element in the order of the structure's list, and are given only where an element's atoms differ by 0.05 e or more.", "A Bader charge is not an oxidation state: in a salt it's usually smaller, and in an alloy it also counts how the atoms share the space.", "Our own script averages the atoms' charges, and gives any maximum of the density on a bond between two like atoms of a non-metal or metalloid to those atoms.", "The values leave out spin–orbit coupling.", "The remaining notes are on the crystal's structure and ground state.", "The ground state's moments on uranium are the spins alone, without the orbital moments that spin–orbit coupling brings. The real moments on uranium, and their order, may be quite different, or they may vanish.", "In our tests on UO₂, CeO₂ and CeF₃, the gap in r²SCAN+U was about 1 to 3 eV too narrow (against the measured gaps in Chen and Kaltsoyannis, J. Phys. Chem. C 126, 11426, 2022; Lukens et al., Chemical Science, 2023; and Itoh et al., Journal of Luminescence, 2009).", "With spin–orbit coupling a gap in r²SCAN+U is usually too narrow, so it needn't be nearer the real one than the gap without.", "r²SCAN+U can choose the wrong magnetic order, or give one to a crystal that really has none."], "values": {"mean_charges_e": {"Li": 0.91, "U": 2.97, "Si": 3.32, "O": -1.44}, "charges_of_unlike_sites_e": {"O1": -1.22, "O2": -1.48, "O3": -1.51}, "mean_basin_volumes_Å3": {"Li": 3.6, "U": 15.5, "Si": 2.9, "O": 18.0}}, "structure": {"cell": {"a": 7.905, "b": 8.236, "c": 7.916, "beta": 119.57}, "sites": [["Li", "4e", 0, 0.3262, 0.25], ["U", "4a", 0, 0, 0], ["Si", "4e", 0, 0.6378, 0.25], ["O", "4e", 0, 0.0934, 0.25], ["O", "8f", 0.0102, 0.2483, 0.587], ["O", "8f", 0.1833, 0.4884, 0.8475]], "relaxed_in": "r²SCAN+U (U = 1 eV on uranium)", "starting_structure": "a calculated one from the Alexandria database"}, "ground_state": {"method": "r²SCAN+U", "program": "our DFT code", "energy_above_hull_meV_per_atom": 17, "magnetic_order": "antiferromagnetic"}, "run_times": {"this_property": ["Our DFT code, r²SCAN+U single point with Bader charges (16 atoms, 175 k-points, spin-polarised): 56 s on 16 vCPUs (Intel Xeon)."]}}